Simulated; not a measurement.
{"series": "on α-cristobalite SiO₂(101) with 4.9 single silanols per nm²: first BL₃ binds at O–H and loses L as HL; and in this step O₃ enters the grafted atom's bond to L", "what_changes": "the ligand L", "about": "These values are gathered from the members' own records, and the series may have further members that aren't given here. A pair of members is compared in the methods that have both. The methods disagree on it if two put it in opposite orders, each by more than any stated margin, and it's otherwise too close to tell if one is within that margin. Signs are counted likewise. A percentage is null where the mean size is within the margin. Agreement between methods doesn't show that they're right.", "quantities": [{"quantity": "the adsorption energy, in eV", "methods_and_checks": [{"for": ["Et", "H"], "about": "Plane-wave PAW DFT on slabs in the DFT code, with no zero-point terms. A learned potential proposed the structures, r²SCAN+rVV10 converged them, and any other method is a single point on those. This sort of step hasn't been checked against measurements. Where 17 of our saddles' energies from the gas were set against experiments, mostly for small molecules on silicon and metals, r²SCAN+rVV10 was off by 0.38 eV on average (70% of their mean size), and too low in 16. On the same structures the error was 0.30 eV (55%) in rev-vdW-DF2, 0.28 eV (51%) in RPBE. RPBE has no dispersion term, so can put a state that dispersion binds, as it does a large adsorbed molecule, far too high. The methods' agreement is therefore also counted without it."}, {"for": ["Me"], "about": "Plane-wave PAW DFT on slabs in the DFT code, with no zero-point terms. A learned potential proposed the structures, r²SCAN+rVV10 converged them, and any other method is a single point on those. This sort of step hasn't been checked against measurements. Where 17 of our saddles' energies from the gas were set against experiments, mostly for small molecules on silicon and metals, r²SCAN+rVV10 was off by 0.38 eV on average (70% of their mean size), and too low in 16. On the same structures the error was 0.30 eV (55%) in rev-vdW-DF2, 0.28 eV (51%) in RPBE. RPBE has no dispersion term, so can put a state that dispersion binds, as it does a large adsorbed molecule, far too high. The methods' agreement is therefore also counted without it. A value “on a cluster” is a hybrid's on the slab, corrected to the named method on a cluster that is cut from it, and so isn't independent of that hybrid's."}], "members": [{"member": "Et", "note": "Its own record lists a doubt. In its adsorbed state the surface is already a radical, so the gas has begun to react.", "r²SCAN+rVV10": -1.01, "HSE06-D3(BJ)": -0.59, "rev-vdW-DF2": -0.8, "RPBE": -0.44, "ωB97M-V": -0.4}, {"member": "H", "note": "Its own record lists a doubt.", "r²SCAN+rVV10": -0.34, "HSE06-D3(BJ)": -0.23, "rev-vdW-DF2": -0.29, "RPBE": 0.06, "ωB97M-V": -0.26}, {"member": "Me", "note": "Its own record lists a doubt.", "r²SCAN+rVV10": -0.33, "HSE06-D3(BJ)": -0.19, "rev-vdW-DF2": -0.24, "RPBE": 0.18}], "agreement": {"margin": 0.03, "all methods but RPBE": {"on_each_member's_sign": {"agree": 3, "disagree": 0}, "on_each_pair's_order": {"agree": 2, "disagree": 0, "too_close_to_tell": 1}}, "all methods": {"on_each_member's_sign": {"agree": 1, "disagree": 2}, "on_each_pair's_order": {"agree": 2, "disagree": 0, "too_close_to_tell": 1}}, "HSE06-D3(BJ) against r²SCAN+rVV10": {"on_each_member's_sign": {"agree": 3, "disagree": 0}, "on_each_pair's_order": {"agree": 2, "disagree": 0, "too_close_to_tell": 1}, "mean_difference": 0.223, "mean_absolute_difference_as_percent_of_the_mean_size": 39.9, "mean_absolute_difference_in_changes_between_members_as_percent_of_their_mean_size": 45.6}, "rev-vdW-DF2 against r²SCAN+rVV10": {"on_each_member's_sign": {"agree": 3, "disagree": 0}, "on_each_pair's_order": {"agree": 2, "disagree": 0, "too_close_to_tell": 1}, "mean_difference": 0.117, "mean_absolute_difference_as_percent_of_the_mean_size": 20.8, "mean_absolute_difference_in_changes_between_members_as_percent_of_their_mean_size": 23.5}, "ωB97M-V against r²SCAN+rVV10": {"on_each_member's_sign": {"agree": 2, "disagree": 0}, "on_each_pair's_order": {"agree": 1, "disagree": 0}, "mean_difference": 0.345, "mean_absolute_difference_as_percent_of_the_mean_size": 51.1, "mean_absolute_difference_in_changes_between_members_as_percent_of_their_mean_size": 79.1}, "RPBE against r²SCAN+rVV10": {"on_each_member's_sign": {"agree": 1, "disagree": 2}, "on_each_pair's_order": {"agree": 2, "disagree": 0, "too_close_to_tell": 1}, "mean_difference": 0.493, "mean_absolute_difference_as_percent_of_the_mean_size": 88.1, "mean_absolute_difference_in_changes_between_members_as_percent_of_their_mean_size": 25.0}}}, {"quantity": "the reaction energy, in eV", "methods_and_checks": [{"for": ["Et", "H"], "about": "Plane-wave PAW DFT on slabs in the DFT code, with no zero-point terms. A learned potential proposed the structures, r²SCAN+rVV10 converged them, and any other method is a single point on those. This sort of step hasn't been checked against measurements. Where 17 of our saddles' energies from the gas were set against experiments, mostly for small molecules on silicon and metals, r²SCAN+rVV10 was off by 0.38 eV on average (70% of their mean size), and too low in 16. On the same structures the error was 0.30 eV (55%) in rev-vdW-DF2, 0.28 eV (51%) in RPBE. RPBE has no dispersion term, so can put a state that dispersion binds, as it does a large adsorbed molecule, far too high. The methods' agreement is therefore also counted without it."}, {"for": ["Me"], "about": "Plane-wave PAW DFT on slabs in the DFT code, with no zero-point terms. A learned potential proposed the structures, r²SCAN+rVV10 converged them, and any other method is a single point on those. This sort of step hasn't been checked against measurements. Where 17 of our saddles' energies from the gas were set against experiments, mostly for small molecules on silicon and metals, r²SCAN+rVV10 was off by 0.38 eV on average (70% of their mean size), and too low in 16. On the same structures the error was 0.30 eV (55%) in rev-vdW-DF2, 0.28 eV (51%) in RPBE. RPBE has no dispersion term, so can put a state that dispersion binds, as it does a large adsorbed molecule, far too high. The methods' agreement is therefore also counted without it. A value “on a cluster” is a hybrid's on the slab, corrected to the named method on a cluster that is cut from it, and so isn't independent of that hybrid's."}], "members": [{"member": "Et", "note": "Its own record lists a doubt.", "r²SCAN+rVV10": -3.66, "HSE06-D3(BJ)": -3.6, "rev-vdW-DF2": -3.35, "RPBE": -2.76, "ωB97M-V": -3.84}, {"member": "H", "note": "Its own record lists a doubt.", "r²SCAN+rVV10": -4.32, "HSE06-D3(BJ)": -4.33, "rev-vdW-DF2": -3.97, "RPBE": -3.39, "ωB97M-V": -4.51}, {"member": "Me", "note": "Its own record lists a doubt.", "r²SCAN+rVV10": -3.52, "HSE06-D3(BJ)": -3.46, "rev-vdW-DF2": -3.22, "RPBE": -2.51}], "agreement": {"margin": 0.03, "all methods but RPBE": {"on_each_member's_sign": {"agree": 3, "disagree": 0}, "on_each_pair's_order": {"agree": 3, "disagree": 0}}, "all methods": {"on_each_member's_sign": {"agree": 3, "disagree": 0}, "on_each_pair's_order": {"agree": 3, "disagree": 0}}, "HSE06-D3(BJ) against r²SCAN+rVV10": {"on_each_member's_sign": {"agree": 3, "disagree": 0}, "on_each_pair's_order": {"agree": 3, "disagree": 0}, "mean_difference": 0.0367, "mean_absolute_difference_as_percent_of_the_mean_size": 1.1, "mean_absolute_difference_in_changes_between_members_as_percent_of_their_mean_size": 8.7}, "rev-vdW-DF2 against r²SCAN+rVV10": {"on_each_member's_sign": {"agree": 3, "disagree": 0}, "on_each_pair's_order": {"agree": 3, "disagree": 0}, "mean_difference": 0.32, "mean_absolute_difference_as_percent_of_the_mean_size": 8.3, "mean_absolute_difference_in_changes_between_members_as_percent_of_their_mean_size": 6.3}, "ωB97M-V against r²SCAN+rVV10": {"on_each_member's_sign": {"agree": 2, "disagree": 0}, "on_each_pair's_order": {"agree": 1, "disagree": 0}, "mean_difference": -0.185, "mean_absolute_difference_as_percent_of_the_mean_size": 4.6, "mean_absolute_difference_in_changes_between_members_as_percent_of_their_mean_size": 1.5}, "RPBE against r²SCAN+rVV10": {"on_each_member's_sign": {"agree": 3, "disagree": 0}, "on_each_pair's_order": {"agree": 3, "disagree": 0}, "mean_difference": 0.947, "mean_absolute_difference_as_percent_of_the_mean_size": 24.7, "mean_absolute_difference_in_changes_between_members_as_percent_of_their_mean_size": 13.7}}}]}